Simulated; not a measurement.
{"formula": "NaPuO(AsO4)", "space_group": "C2/c", "property": "refractive index and optical absorption", "method": {"name": "r²SCAN by independent particles, moved to HSE06's gap, without excitons, local fields, phonons or spin–orbit coupling", "program": "dft", "known_error": "We have no test on magnets, and in our tests on 54 other crystals with direct gaps over 1.2 eV, it missed the refractive index measured below the gap by 3% on average."}, "notes": ["Spin–orbit coupling, which is left out, splits a partly filled f shell, and may change the gap and this spectrum markedly.", "The onsets share the error of HSE06's gap. We have no test on such magnets, and in our tests on four magnetic dioxides of actinides HSE06 missed the measured gap by 0.3 eV on average.", "Coordinates of k are in the reciprocal axes of the conventional cell.", "The remaining notes are on the crystal's structure and ground state.", "A partly filled 5f shell has several states in r²SCAN, and a calculation can end in one that is up to 0.1 eV per atom above the lowest, with another gap and another ranking of the magnetic orders.", "r²SCAN puts the filled 5f levels of plutonium too high and the empty ones too low, so the real gap may be much wider than r²SCAN's, as it was by 1.5 to 2 eV in our tests of three dioxides.", "r²SCAN can choose the wrong magnetic order, or give one to a crystal that really has none."], "caution": "Some of these results are doubtful; see the notes after them.", "structure": {"cell": {"a": 7.352, "b": 9.343, "c": 7.797, "beta": 114.34}, "sites": [["Na", "4e", 0, 0.3308, 0.25], ["Pu", "4a", 0, 0, 0], ["As", "4e", 0, 0.6716, 0.25], ["O", "4e", 0, 0.0825, 0.25], ["O", "8f", 0.0982, 0.2238, 0.6321], ["O", "8f", 0.1716, 0.4391, 0.9037]], "relaxed_in": "r²SCAN", "starting_structure": "a calculated one from the Alexandria database"}, "values": {"refractive_index_at_long_wavelengths": 1.83, "electronic_permittivity": 3.35, "refractive_index_at_589_nm": 1.89, "refractive_index_at_589_nm_by_polarisation": {"perpendicular to the bc plane": 1.74, "along b": 1.78, "along c": 2.12}, "birefringence_at_long_wavelengths": 0.293, "birefringence_at_589_nm": 0.384, "abbe_number": 15, "onset_of_direct_absorption_at_1_per_μm_eV": 3.25, "onset_above_band_gap_eV": 0.41, "onset_of_direct_absorption_at_10_per_μm_eV": 3.38, "direct_absorption_at_589_nm_per_μm": 0, "efficiency_of_an_ideal_solar_cell_0.5_μm_thick_by_direct_absorption_percent": 2.4}, "ground_state": {"method": "r²SCAN", "program": "dft", "energy_above_hull_meV_per_atom": 42, "magnetic_order": "ferromagnetic", "kind_of_order_is_decided_in_this_method": false}, "notes_on_the_results": {"notes": ["Every transition is moved up by 1.95 eV, which makes the least direct gap 2.87 eV, as in HSE06. The band gap in HSE06 is 2.84 eV, and without phonons nothing is absorbed between the two.", "The transition across r²SCAN's least direct gap, at a point near k = (0.43, 0.07, −0.02), is forbidden or nearly so: its Kane energy 2|p|²/m is under 0.01 eV. No transition at that point up to 3.0 eV higher has a mean Kane energy of 1 eV.", "Direct absorption that is under 1 per μm, but can still matter in a thick piece, begins at the least direct gap of 2.87 eV.", "Some polarisation reaches 1 per μm at 3.22 eV, and at 3.48 eV all of them do, a spread of 0.26 eV. The first polarisation lies at 8° from c and the last perpendicular to the bc plane, 82° apart.", "Up to 10 eV, the mean ε₂, smoothed by 0.1 eV, has peaks of 2.0 at 3.5 eV, 3.0 at 7.9 eV and 2.7 at 9.0 eV.", "Sunlight (AM1.5G) offers 2.8 mA/cm² above the band gap of 2.84 eV, of which a film 500 nm thick on a mirror, with no reflection at its front, absorbs 1.0. With only the radiative loss of a perfect absorber with that gap, a film's efficiency would be 2.4%. That is as uncertain as the absorption near the edge.", "The shift exceeds the gap that it corrects, so the strength of the absorption near the edge is uncertain. Where that absorption is strong, the index is uncertain too, even at long wavelengths. In a magnet one shift for all transitions is crude, and those within an ion's own shell, which colour many such crystals, are missing. Local fields, which are strong in a molecule or a molecular ion, would lower the index most along its bonds, and can halve the birefringence. With Pu, spin–orbit coupling could lower the edge by anything from almost nothing to about 1.2 eV, and no value from this spectrum is corrected for that. If p, d or f levels of Pu form a band edge, spin–orbit coupling mixes them, which can brighten a weak or forbidden transition, though not one that parity forbids, and can shrink the spread between polarisations. r²SCAN misplaces the f levels of Pu, so the transitions from or to them are unreliable.", "The remaining notes are on the crystal's structure and ground state.", "The ground state's moments on plutonium are the spins alone, without the orbital moments that spin–orbit coupling brings. The real moments on plutonium, and their order, may be quite different, or they may vanish.", "The magnetic order is undecided, since the lowest states are too close to rank with confidence."]}, "run_times": {"this_property": ["HSE06 single point with band energies, 2 runs (16 atoms, 30 k-points, bands at 6 k-points, spin-polarised): 8.5 to 9.4 min each on 16 vCPUs (Intel Xeon).", "PBEsol+U single point, 2 runs (16 atoms, 12 k-points, spin-polarised): 20 to 26 s each on 4 vCPUs (Intel Xeon).", "PBEsol+U search for the lowest filling of the orbitals (16 atoms, 12 k-points, spin-polarised, light settings): 39 s on 4 vCPUs (Intel Xeon).", "r²SCAN single point with independent-particle optics, 2 runs (16 atoms, 192 k-points, spin-polarised): 2.1 min (1 k-point for the optics, 46 empty bands) and 18 min (76 empty bands, k·p interpolation between the k-points) on 16 vCPUs (Intel Xeon).", "Together these used 10 vCPU-hours."]}}